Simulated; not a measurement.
{"formula": "BaMg4AgZn2", "space_group": "R-3m", "property": "plasma frequency and Fermi velocity", "method": {"name": "r²SCAN", "program": "The DFT code and BoltzTraP2 26.3.1", "known_error": "In our tests on 28 metals, its plasma frequencies missed the measured ones by 13% in the median and were mostly too high, most of all in the magnets Fe and FeSn, at 1.7 and 2.6 times the measured."}, "notes": ["BoltzTraP2 interpolated the bands from 306 irreducible k-points. The sums over the Fermi surface are at 300 K, without spin–orbit coupling. The plasma frequency is Drude's, unscreened. All electrons are taken to have one mean free path λ, which isn't calculated. Correlations that make electrons heavier are left out."], "structure": {"cell": {"a": 4.671, "c": 30.838}, "sites": [["Ba", "3a", 0, 0, 0], ["Mg", "6c", 0, 0, 0.1367], ["Mg", "6c", 0, 0, 0.4134], ["Ag", "3b", 0, 0, 0.5], ["Zn", "6c", 0, 0, 0.2392]], "relaxed_in": "r²SCAN", "starting_structure": "a calculated one from the Alexandria database"}, "values": {"plasma_frequency_eV": 4.84, "rms_fermi_velocity_1e5_m_per_s": 7.27, "resistivity_times_mean_free_path_1e-16_ohm_m2": 17.0, "lowest_plasma_frequency_eV": 2.47, "highest_plasma_frequency_eV": 5.66, "resistivity_times_mean_free_path_along_best_axis_1e-16_ohm_m2": 12.9, "resistivity_times_mean_free_path_along_worst_axis_1e-16_ohm_m2": 47.3}, "ground_state": {"method": "r²SCAN", "program": "dft", "energy_above_hull_meV_per_atom": 93, "magnetic_order": "none"}, "notes_on_the_results": {"notes": ["The plasma frequency is 5.66 eV in the ab plane and 2.47 along c, with a root mean square of 4.84. On their own k-mesh, these sums have 0.41 states per eV and atom at the Fermi level.", "The resistivity times λ is 12.9 × 10⁻¹⁶ Ω m² in the ab plane and 47.3 along c, with a harmonic mean of 17.0."]}, "run_times": {"this_property": ["r²SCAN single point with band energies (8 atoms, 338 k-points, bands at 50 k-points): 15 s on 4 vCPUs (AMD EPYC).", "r²SCAN single point with band energies, 4 runs (8 atoms, 338 k-points): from 9 s (bands at 132 k-points) to 20 s (bands at 306 k-points) on 16 vCPUs (AMD EPYC), summing to 59 s.", "BoltzTraP2, band interpolation and Boltzmann transport, 3 runs (8 atoms, 7 bands): from 6 s (50 irreducible k-points) to 10 s (306 irreducible k-points) on 4 vCPUs (AMD EPYC), summing to 24 s.", "Together these used 18 vCPU-minutes."]}}